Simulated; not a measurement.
{"material": "amorphous SiO₂/largely crystalline HfO₂ with an oxide layer of 50% Ca and 50% Pr", "family": "dipole layers between amorphous silica and largely crystalline hafnia", "design": {"dopant": "Pr", "codopant": "Ca", "share": 50}, "added_cations_1e14_per_cm2": {"Ca": 3.63, "Pr": 3.63}, "method": "Learned potentials made this structure. NEP89 quenched the two films, and PET-MAD relaxed them, and then, with every mass set to 25 u, melted the middle of the stack at 5000 K, held it at 3200 K for 4.5 ps, cooled it to 1400 K in 9 ps and then to 100 K, and relaxed it. r²SCAN in our DFT code at 500 eV (PAW, Γ point, dipole correction) then relaxed it for up to 12 steps, towards 0.12 eV/Å. Atoms tagged 0 stayed where the potentials put them, and those tagged 2 moved as one body. The undoped stacks' and crystalline oxides' values were calculated beforehand in our DFT code, with the same PAW files. A threshold shift is the vacuum step of a blank, which is the same stack with a layer of HfO₂, less this stack's. The learned potential is poor for open 4f shells, so it melted La in place of Pr, and only the DFT relaxation tells the two apart. There Pr is trivalent, with its 4f electrons held in the core, so their levels are left out of the gap.", "check_against_measurements": "This method missed its check: for six elements, differences between mean shifts were 0.32 V off, where 0.25 was allowed and predicting no change gives 0.44. That supports a large change's direction, and not its size. The other quantities are unchecked. No measured shift was compared for Ca. No measured shift was compared for Pr.", "limits": "There is no silicon channel, gate metal or fixed charge, and the layer was put at the interface by hand. The potentials have no explicit long-range electrostatics. PET-MAD's energies favour large dipoles more than r²SCAN's do, so it probably exaggerates differences between layers. The slab's free faces can set its gap. The melt's height is fixed by an assumed volume for each oxide, which the added thickness mostly repeats.", "note": "This is one small glass. Its step scatters from glass to glass by 0.6 to 1.2 V, depending on the layer, so only the mean of many is a prediction. A state's shares are as our DFT code divides it among the atoms, and another division would give other shares.", "caution": "Some of these results are doubtful; see the notes after them.", "zero_of_the_shifts": "The blank only adds HfO₂ to HfO₂, which should shift nothing, yet its vacuum step lies 0.26 ± 0.05 V from that of the stack with no layer, for an unknown cause. So the zero of these shifts is unsure by about that much, and those from the blank were mostly more negative than the measured ones.", "threshold_shift_of_all_cells_V": {"mean": -0.807, "standard_error": 0.086, "cells": 125, "mean_from_the_stack_with_no_layer": -0.549}, "r2SCAN": {"vacuum_step_hafnia_less_silica_eV": -0.764, "slab_gap_eV": 4.388, "highest_filled_state_shares": {"Si": 0.0, "O": 0.93, "Hf": 0.01, "Ca": 0.02, "Pr": 0.03}, "lowest_empty_state_shares": {"Si": 0.06, "O": 0.58, "Hf": 0.2, "Ca": 0.05, "Pr": 0.11}, "threshold_shift_V": -1.153, "largest_force_left_eV_per_angstrom": 0.056, "dopants": {"Ca": {"effective_coordination_number": 4.59, "oxygen_bond_angstrom": 2.319, "share_of_its_oxygens_on_Si": 0.29, "share_of_its_oxygens_on_Hf": 0.71}, "Pr": {"effective_coordination_number": 4.79, "oxygen_bond_angstrom": 2.363, "share_of_its_oxygens_on_Si": 0.44, "share_of_its_oxygens_on_Hf": 0.44}}, "Si_O_Si_bridges": 44, "oxygens_on_one_Si": 8, "O_O_bonds": 0}, "structure_from_the_learned_potentials": {"cell_angstrom": [10.5, 10.5, 29.0], "elements": "Si Si O O Si O Si O O O O O Si O O O Si O O O O Si O O Si O O O O O Si O O O O O O Si O O Si O O O Si O O O O O O Si O Si O O O Si O Si Si O Si Si Si Si Si O Si O Si O O O O Hf O Hf O O Hf O O Hf Hf Hf O Hf Hf O Hf O O O O O O O O Hf Hf O O O Hf Hf O Hf O O O O O Hf O O Hf Hf O O O Hf O O O O O Hf O O O Hf Hf O O O O Hf Hf Hf O O O O O O Ca O O O O Ca Pr Pr Ca O O O Pr O Ca Pr", "tags": "111011001010100101001111001110011000111011100111001000000111101000000110222122221111121121111222212122212212221121122211112111211122212211212121111111111111111111", "positions_angstrom": [[0.558, 8.175, 10.564], [9.568, 4.072, 11.436], [9.634, 7.771, 9.899], [8.092, 8.083, 7.753], [0.152, 2.602, 9.084], [8.322, 5.145, 11.274], [3.524, 4.917, 7.779], [3.116, 3.634, 6.834], [1.862, 8.469, 9.607], [4.098, 6.416, 5.287], [3.976, 3.117, 11.427], [0.769, 2.7, 5.858], [0.763, 6.044, 12.83], [2.774, 8.664, 6.257], [2.64, 6.227, 7.42], [7.529, 1.675, 9.861], [5.498, 5.743, 5.919], [10.424, 3.867, 10.075], [1.29, 6.825, 5.331], [4.812, 10.078, 5.851], [4.48, 8.888, 10.429], [4.68, 3.461, 10.044], [0.94, 6.919, 11.493], [6.343, 2.371, 12.366], [6.309, 0.128, 6.045], [5.06, 5.32, 7.426], [5.696, 10.231, 13.706], [4.378, 7.123, 12.314], [3.586, 4.442, 9.303], [6.863, 2.955, 7.488], [2.055, 2.389, 6.814], [5.093, 2.107, 9.175], [2.466, 8.831, 13.483], [10.346, 6.828, 7.672], [1.585, 2.335, 8.372], [8.13, 5.674, 8.766], [2.539, 0.216, 10.652], [7.124, 9.707, 13.098], [7.837, 0.274, 12.074], [6.619, 6.899, 5.863], [0.969, 0.53, 11.224], [0.085, 1.275, 10.056], [6.231, 6.756, 10.365], [3.594, 10.123, 8.286], [2.75, 7.057, 6.026], [8.903, 2.688, 11.925], [6.14, 4.235, 10.116], [6.637, 8.51, 12.087], [6.418, 1.572, 5.286], [9.166, 7.465, 5.431], [1.197, 1.269, 12.615], [3.431, 10.082, 6.68], [10.021, 4.987, 5.921], [7.791, 7.989, 6.146], [2.642, 0.963, 6.316], [6.151, 4.342, 5.312], [6.517, 0.387, 7.63], [5.43, 7.832, 11.288], [0.31, 9.53, 11.442], [3.136, 9.499, 9.706], [7.584, 1.775, 11.536], [9.66, 3.036, 7.841], [7.179, 5.453, 10.109], [9.029, 7.041, 8.592], [10.364, 6.546, 6.061], [6.956, 3.012, 5.855], [6.589, 1.735, 8.516], [8.534, 3.008, 5.459], [9.867, 3.431, 6.266], [0.202, 4.544, 12.521], [3.3, 7.468, 13.507], [7.341, 9.453, 5.593], [6.021, 7.433, 23.708], [8.413, 9.182, 21.701], [3.213, 0.432, 23.656], [9.596, 5.706, 15.663], [5.692, 2.183, 21.897], [9.83, 0.429, 22.186], [6.02, 0.433, 23.708], [3.164, 9.183, 21.699], [0.455, 7.577, 18.172], [9.642, 9.293, 18.073], [1.66, 3.898, 19.692], [2.96, 2.254, 19.517], [0.329, 3.887, 18.16], [7.165, 9.182, 23.286], [1.876, 7.497, 19.711], [8.359, 2.014, 19.606], [4.579, 7.432, 22.181], [6.776, 5.622, 18.367], [3.011, 9.237, 19.521], [0.133, 0.308, 15.958], [9.582, 2.124, 18.014], [5.692, 5.682, 21.896], [3.163, 2.184, 21.699], [0.771, 0.429, 23.712], [3.163, 5.686, 21.699], [9.316, 3.951, 19.919], [8.461, 3.933, 23.66], [8.319, 5.8, 19.554], [1.917, 5.68, 23.286], [6.02, 3.934, 23.71], [0.442, 9.181, 21.898], [7.091, 7.445, 20.101], [7.166, 5.682, 23.286], [1.916, 2.18, 23.286], [1.721, 9.201, 17.823], [7.166, 2.181, 23.287], [0.771, 3.93, 23.714], [3.212, 3.932, 23.654], [9.487, 5.621, 17.824], [4.347, 7.436, 20.096], [8.413, 2.183, 21.702], [5.715, 7.368, 18.588], [1.844, 0.495, 19.603], [3.213, 7.433, 23.657], [9.829, 7.43, 22.186], [4.58, 3.933, 22.182], [1.557, 2.274, 17.636], [6.762, 2.466, 18.583], [0.024, 7.49, 16.201], [2.943, 5.686, 19.566], [0.441, 5.68, 21.9], [2.271, 6.098, 13.516], [0.437, 4.223, 15.94], [9.653, 7.384, 19.892], [0.44, 2.181, 21.901], [5.622, 0.711, 18.406], [4.174, 2.029, 17.967], [4.508, 9.211, 18.11], [0.773, 7.43, 23.711], [1.918, 9.179, 23.285], [9.829, 3.93, 22.187], [1.553, 5.686, 17.955], [8.462, 7.433, 23.661], [8.462, 0.431, 23.659], [4.325, 0.47, 20.08], [8.259, 9.095, 19.575], [4.58, 0.434, 22.183], [0.442, 0.443, 18.103], [5.691, 9.183, 21.896], [7.152, 0.263, 19.694], [8.413, 5.684, 21.701], [7.134, 8.626, 17.875], [4.214, 3.984, 19.988], [4.039, 7.396, 14.956], [0.148, 8.927, 14.325], [4.178, 6.011, 17.938], [10.209, 6.654, 13.856], [6.111, 0.359, 16.522], [8.238, 9.282, 14.183], [8.163, 9.931, 16.302], [4.261, 9.837, 15.616], [2.97, 5.498, 15.931], [6.26, 4.154, 13.947], [7.93, 5.004, 15.074], [9.669, 0.41, 20.018], [4.637, 4.226, 15.481], [1.189, 2.007, 14.96], [3.253, 1.19, 14.657], [5.433, 3.971, 17.66], [4.083, 1.167, 12.519]]}, "structure_after_r2SCAN": {"cell_angstrom": [10.5, 10.5, 29.0], "elements": "Si Si O O Si O Si O O O O O Si O O O Si O O O O Si O O Si O O O O O Si O O O O O O Si O O Si O O O Si O O O O O O Si O Si O O O Si O Si Si O Si Si Si Si Si O Si O Si O O O O Hf O Hf O O Hf O O Hf Hf Hf O Hf Hf O Hf O O O O O O O O Hf Hf O O O Hf Hf O Hf O O O O O Hf O O Hf Hf O O O Hf O O O O O Hf O O O Hf Hf O O O O Hf Hf Hf O O O O O O Ca O O O O Ca Pr Pr Ca O O O Pr O Ca Pr", "tags": "111011001010100101001111001110011000111011100111001000000111101000000110222122221111121121111222212122212212221121122211112111211122212211212121111111111111111111", "positions_angstrom": [[0.586, 8.137, 10.48], [9.556, 4.053, 11.422], [9.621, 7.784, 9.886], [8.092, 8.083, 7.753], [0.144, 2.571, 9.073], [8.308, 5.127, 11.252], [3.524, 4.917, 7.779], [3.116, 3.634, 6.834], [1.858, 8.485, 9.504], [4.098, 6.416, 5.287], [3.968, 3.124, 11.436], [0.769, 2.7, 5.858], [0.813, 6.046, 12.662], [2.774, 8.664, 6.257], [2.64, 6.227, 7.42], [7.585, 1.679, 9.802], [5.498, 5.743, 5.919], [10.416, 3.824, 10.071], [1.29, 6.825, 5.331], [4.812, 10.078, 5.851], [4.49, 8.899, 10.395], [4.671, 3.453, 10.057], [1.033, 6.807, 11.263], [6.334, 2.248, 12.26], [6.309, 0.128, 6.045], [5.06, 5.32, 7.426], [5.738, 10.116, 13.493], [4.464, 7.071, 12.209], [3.59, 4.439, 9.299], [6.863, 2.955, 7.488], [2.055, 2.389, 6.814], [5.1, 2.097, 9.187], [2.559, 8.862, 13.184], [10.346, 6.828, 7.672], [1.585, 2.335, 8.372], [8.13, 5.674, 8.766], [2.54, 0.209, 10.618], [7.198, 9.626, 12.933], [7.929, 0.216, 11.949], [6.619, 6.899, 5.863], [0.96, 0.484, 11.168], [0.065, 1.21, 9.998], [6.198, 6.732, 10.211], [3.594, 10.123, 8.286], [2.75, 7.057, 6.026], [8.886, 2.677, 11.918], [6.139, 4.212, 10.127], [6.753, 8.433, 11.903], [6.418, 1.572, 5.286], [9.166, 7.465, 5.431], [1.136, 1.234, 12.548], [3.431, 10.082, 6.68], [10.021, 4.987, 5.921], [7.791, 7.989, 6.146], [2.642, 0.963, 6.316], [6.151, 4.342, 5.312], [6.517, 0.387, 7.63], [5.474, 7.811, 11.177], [0.346, 9.465, 11.401], [3.135, 9.487, 9.686], [7.618, 1.719, 11.469], [9.66, 3.036, 7.841], [7.167, 5.433, 10.077], [9.029, 7.041, 8.592], [10.364, 6.546, 6.061], [6.956, 3.012, 5.855], [6.589, 1.735, 8.516], [8.534, 3.008, 5.459], [9.867, 3.431, 6.266], [0.219, 4.531, 12.476], [3.348, 7.491, 13.332], [7.341, 9.453, 5.593], [6.223, 7.472, 23.394], [8.616, 9.221, 21.386], [3.416, 0.472, 23.341], [9.742, 5.736, 15.408], [5.894, 2.222, 21.583], [10.033, 0.468, 21.872], [6.223, 0.473, 23.394], [3.366, 9.223, 21.384], [0.66, 7.626, 17.878], [9.839, 9.307, 17.784], [1.844, 3.932, 19.418], [3.139, 2.294, 19.218], [0.505, 3.928, 17.903], [7.367, 9.221, 22.971], [2.072, 7.551, 19.41], [8.549, 2.054, 19.294], [4.781, 7.472, 21.867], [6.954, 5.633, 18.096], [3.21, 9.279, 19.221], [0.215, 0.322, 15.712], [9.753, 2.166, 17.7], [5.894, 5.721, 21.582], [3.365, 2.223, 21.385], [0.974, 0.469, 23.397], [3.365, 5.725, 21.385], [9.526, 3.988, 19.611], [8.664, 3.973, 23.346], [8.503, 5.836, 19.258], [2.119, 5.719, 22.972], [6.223, 3.973, 23.396], [0.644, 9.221, 21.584], [7.272, 7.479, 19.807], [7.368, 5.721, 22.972], [2.119, 2.22, 22.972], [1.928, 9.264, 17.516], [7.368, 2.221, 22.972], [0.973, 3.97, 23.4], [3.414, 3.972, 23.34], [9.661, 5.658, 17.533], [4.543, 7.462, 19.783], [8.615, 2.223, 21.388], [5.908, 7.382, 18.28], [2.04, 0.528, 19.322], [3.415, 7.472, 23.343], [10.031, 7.47, 21.872], [4.782, 3.973, 21.868], [1.724, 2.309, 17.371], [6.949, 2.515, 18.29], [0.298, 7.493, 15.912], [3.143, 5.724, 19.27], [0.643, 5.72, 21.585], [2.31, 6.126, 13.368], [0.638, 4.288, 15.653], [9.844, 7.412, 19.589], [0.643, 2.22, 21.587], [5.811, 0.781, 18.116], [4.35, 2.075, 17.67], [4.703, 9.235, 17.812], [0.975, 7.47, 23.397], [2.12, 9.219, 22.971], [10.031, 3.97, 21.873], [1.731, 5.711, 17.696], [8.664, 7.472, 23.347], [8.665, 0.47, 23.345], [4.527, 0.502, 19.769], [8.444, 9.108, 19.266], [4.783, 0.473, 21.869], [0.615, 0.474, 17.844], [5.894, 9.223, 21.581], [7.368, 0.292, 19.346], [8.615, 5.724, 21.387], [7.346, 8.606, 17.561], [4.41, 4.025, 19.675], [4.036, 7.463, 14.804], [0.261, 9.001, 14.087], [4.355, 6.042, 17.625], [10.237, 6.752, 13.588], [6.273, 0.381, 16.248], [8.31, 9.21, 14.013], [8.325, 10.012, 16.055], [4.362, 9.829, 15.45], [3.08, 5.505, 15.689], [6.384, 4.149, 13.715], [8.091, 4.982, 14.848], [9.872, 0.458, 19.701], [4.785, 4.232, 15.204], [1.266, 2.058, 14.782], [3.322, 1.153, 14.516], [5.621, 4.008, 17.34], [4.135, 1.094, 12.413]]}, "notes_on_the_results": {"known_limit": "Where our DFT code holds a lanthanide's 4f shell in the core, it uses pslibrary's PAW files with an added f projector. That projector was set by agreement with VASP, so a repeat in VASP isn't wholly independent. "}, "run_times": ["melt and quench of 2 cells with the learned potential PET-MAD, 64 runs (162 atoms): 2,072 to 5,404 s each on 4 vCPUs (AMD EPYC, Intel Xeon).", "r²SCAN relaxation in our DFT code, 126 runs (162 atoms): 146 to 1,388 s each on 16 vCPUs (AMD EPYC, Intel Xeon).", "HSE06 single point in our DFT code, 4 runs (162 atoms): 453 to 1,267 s each on 16 vCPUs (AMD EPYC, Intel Xeon)."]}